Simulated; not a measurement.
{"formula": "YMg3Pt2", "space_group": "Pmc2_1", "property": "relaxed structure and formation energy", "method": {"name": "r²SCAN", "program": "our DFT code", "known_error": "On alloys and other crystals with few anions or none in our tests, it missed measured formation enthalpies by 0.05 eV per atom and volumes by 1.5% on average. Its competing phases and elements may have used any of our builds. Put on one zero, their energies agreed within 0.13 meV per atom in nine of ten, but about one magnetic run in fifty ended in another state."}, "notes": ["A learned potential took the relaxation's first steps, and DFT finished it. No distortion of lower symmetry was looked for, except any that an order of spins or orbitals brings, so the crystal may be unstable against one.", "The values with spin–orbit coupling rest on a further run, with no atom moved. All the others leave it out. In our tests on six compounds, our DFT code and VASP differed by 0.01 eV per atom on average in the coupling's effect on the formation energy.", "The hull is built from a list of measured and predicted phases of these elements, in the same method. Most of those were relaxed by a learned potential and then loosely by DFT, which in a few left the potential's cell as it was.", "In our tests the cohesive energies of 22 transition metals missed by 0.4 eV per atom on average, and a compound carries its elements' errors in proportion.", "The states at the Fermi level are averaged over about 0.1 eV.", "A label such as Mg1 counts that element's sites, in the structure's order.", "The formation energy is relative to hcp Y (ferromagnetic in r²SCAN, unlike the real metal; the moments lower that metal by about 40 meV per Y atom), hcp Mg and fcc Pt.", "Our list of phases has no other structure of this formula, so none was compared."], "structure": {"cell": {"a": 4.094, "b": 8.313, "c": 6.998}, "sites": [["Y", "2a", 0, 0.0879, 0], ["Mg", "2a", 0, 0.3196, 0.3933], ["Mg", "2b", 0.5, 0.2018, 0.6689], ["Mg", "2b", 0.5, 0.4242, 0.0682], ["Pt", "2a", 0, 0.3805, 0.7748], ["Pt", "2b", 0.5, 0.1157, 0.2934]], "relaxed_in": "r²SCAN", "before_relaxation": {"source": "a guess, made by putting other elements into another crystal's structure, and relaxing or resizing it with learned potentials", "space_group": "Pmc2_1", "cell": {"a": 4.105, "b": 8.323, "c": 6.986}, "sites": [["Y", "2a", 0, 0.0854, 0], ["Mg", "2a", 0, 0.3204, 0.3957], ["Mg", "2b", 0.5, 0.2018, 0.6705], ["Mg", "2b", 0.5, 0.4233, 0.0689], ["Pt", "2a", 0, 0.3787, 0.7785], ["Pt", "2b", 0.5, 0.1165, 0.2922]]}}, "values": {"formation_energy_eV_per_atom": -0.876, "energy_above_hull_meV_per_atom": 1, "cohesive_energy_eV_per_atom": 4.31, "band_gap_eV": 0.0, "states_at_fermi_level_per_eV_per_atom": 0.45, "unenhanced_sommerfeld_coefficient_mJ_per_K2_per_mol_of_atoms": 1.06, "density_g_per_cm3": 7.7, "volume_Å3_per_atom": 19.85, "magnetic_order": "none", "formation_energy_with_spin_orbit_eV_per_atom": -0.851, "band_gap_with_spin_orbit_eV": 0.0, "states_at_fermi_level_with_spin_orbit_per_eV_per_atom": 0.42, "dimensions_of_bonding": 3, "is_polar": true, "nearest_neighbours_Å": {"Mg–Pt": 2.63, "Y–Pt": 2.9}, "neighbours": {"Y": "5 Pt (1 at 2.90, 2 at 2.91 and 2 at 3.02 Å) and 8 Mg at 3.23 to 3.50 Å", "Mg1": "4 Pt (1 at 2.63, 1 at 2.72 and 2 at 2.75 Å), 6 Mg (2 at 2.98, 2 at 3.18 and 2 at 3.20 Å) and 2 Y at 3.36 and 3.47 Å [distorted cuboctahedron]", "Mg2": "4 Pt (2 at 2.64, 1 at 2.72 and 1 at 2.78 Å), 4 Mg (2 at 2.98, 1 at 3.19 and 1 at 3.35 Å) and 4 Y (2 at 3.23 and 2 at 3.37 Å) [distorted cuboctahedron]", "Mg3": "5 Pt (2 at 2.92, 2 at 2.99 and 1 at 3.01 Å), 6 Mg at 3.18 to 3.35 Å and 2 Y at 3.50 Å", "Pt1": "8 Mg at 2.63 to 2.99 Å and 1 Y at 2.90 Å", "Pt2": "5 Mg at 2.72 to 3.01 Å and 4 Y (2 at 2.91 and 2 at 3.02 Å)"}, "shortest_distances_of_other_pairs_Å": {"Y–Y": 3.79, "Pt–Pt": 3.99}, "lowest_mixture_of_other_formulas": [{"formula": "Mg2Pt", "space_group": "I4/mcm", "share_of_atoms": 0.5, "formation_energy_eV_per_atom": -0.739, "structure_is_from": "the Materials Project"}, {"formula": "YMgPt", "space_group": "Pnma", "share_of_atoms": 0.5, "formation_energy_eV_per_atom": -1.016, "structure_is_from": "our own calculations"}], "energy_above_that_mixture_meV_per_atom": 1}, "notes_on_the_results": {"notes": ["The relaxed crystal is itself among the listed phases, one built by analogy with a form of Tm₃YPt₂.", "No lower state came from starting with parallel spins."]}, "run_times": {"relaxation_and_ground_state": ["The learned potential PET-MAD, first guess at the structure, which DFT may not use (12 atoms): 11 s on 4 vCPUs (AMD EPYC).", "Our DFT code, r²SCAN single point, 5 runs (12 atoms): from 17 s (144 k-points, light settings) to 34 s (360 k-points) on 4 vCPUs (AMD EPYC), summing to 2.2 min.", "Our DFT code, r²SCAN relaxation, 2 runs (12 atoms): 18 s (360 k-points, 4 steps) and 19 s (168 k-points, 5 steps) on 16 vCPUs (AMD EPYC).", "Our DFT code, r²SCAN single point with band energies (12 atoms, 200 k-points, bands at 186 k-points): 23 s on 16 vCPUs (AMD EPYC).", "Our DFT code, r²SCAN single point with density of states (12 atoms, 108 k-points, 864-point k-mesh for the density of states): 25 s on 16 vCPUs (AMD EPYC).", "Our DFT code, r²SCAN+SOC single point with density of states (12 atoms, 108 k-points, 864-point k-mesh for the density of states): 44 s on 16 vCPUs (AMD EPYC).", "Together these used 44 vCPU-minutes."]}}